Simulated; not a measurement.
{"formula": "Gd2TeO6", "space_group": "P2_12_12_1", "property": "a calculation that gave no result", "of": {"calculation": "magnetocrystalline anisotropy", "settings": {"functional": "r2SCAN", "self-consistent": true}}, "method": {"name": "magnetocrystalline anisotropy, for the crystal as relaxed in r²SCAN", "program": "dft"}, "notes": ["The remaining notes are on the crystal's structure and ground state.", "The gap in r²SCAN is typically 20 to 30% too narrow, by our tests.", "r²SCAN can choose the wrong magnetic order, or give one to a crystal that really has none."], "caution": "The crystal's structure or ground state is in some doubt; see the notes after the results.", "structure": {"cell": {"a": 5.333, "b": 9.181, "c": 10.048}, "sites": [["Gd", "4a", 0.0225, 0.104, 0.0388], ["Gd", "4a", 0.0363, 0.2172, 0.6358], ["Te", "4a", 0.0401, 0.4952, 0.1467], ["O", "4a", 0.0798, 0.8474, 0.4726], ["O", "4a", 0.1663, 0.9474, 0.2056], ["O", "4a", 0.1845, 0.639, 0.2601], ["O", "4a", 0.1863, 0.6392, 0.6783], ["O", "4a", 0.2273, 0.113, 0.431], ["O", "4a", 0.2448, 0.5852, 0.0071]], "relaxed_in": "r²SCAN", "starting_structure": "a measured one from the Crystallography Open Database"}, "ground_state": {"method": "r²SCAN", "program": "dft", "energy_above_hull_meV_per_atom": 0, "magnetic_order": "antiferromagnetic", "kind_of_order_is_decided_in_this_method": false}, "notes_on_the_results": {"notes": ["The anisotropy is not settled, since the spins' response to spin–orbit coupling comes out unstable. An unstable response may be the method's fault, or the calculated collinear order may be no minimum.", "The remaining notes are on the crystal's structure and ground state.", "The magnetic order is undecided, since the lowest states are too close to rank with confidence."]}, "run_times": {"this_calculation": ["r²SCAN single point with force-theorem magnetic anisotropy, stopped by an error, 3 runs (36 atoms, 45 k-points, spin-polarised): 5.5 to 7.9 min each on 16 vCPUs (AMD EPYC), summing to 19 min."]}}